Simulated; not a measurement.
{"material": "amorphous Ta₂Zr₂O₉ on 4H-SiC", "family": "amorphous insulators on GaN and silicon carbide", "design": {"channel": "4H-SiC", "host": "Zr", "guest": "Ta", "share": 0.5, "nitrogen": 0}, "what": "one cell of amorphous Ta₂Zr₂O₉", "formula": "Ta16Zr16O72", "method": "Quenched from the melt with the learned potential PET-MAD, which also gave the vibrations, and relaxed with its cell in r²SCAN (our DFT code). The gap with vibrations is from one snapshot, so its difference from the gap at rest is noisy. A gap is at Γ. It passes over one filled level for every 20 anions, and up to as many empty ones that are spread over fewer than ten atoms. The optical permittivity is from r²SCAN in VASP.", "check_against_measurements": {"summary": "Barriers for holes were compared with 18 photoemission values from three groups, mostly of simple oxides on GaN. A change of insulator within one group's values was 0.63 eV off, against 1.03 eV for predicting no change, but among the metal oxides alone it was hardly better than predicting no change. Barriers for electrons failed the same check (1.6 eV off, no better than no change), and oxynitrides, the interface's own dipole and the other properties are unchecked.", "properties": {"barrier for holes": {"bar": "missed, with an error in a change of 0.63 eV, where 0.5 was allowed and predicting no change gives 1.03", "least_change_taken_as_resolved": "0.65 eV"}}, "failed": {"barrier for electrons": "an error in a change of 1.63 eV, against a bar of 0.50 and 1.60 for predicting no change"}}, "known_limit": "Against 12 measured cases on GaN and SiC, ten of this method's conduction edges were within about 0.8 eV, as often high as low. MgO's was about 3 eV too low, and that of an oxide of Al and Ti 1.5 eV too high. So a change in the barrier for electrons between insulators was no better than predicting none.", "caveats": ["By our own rule, a cell is partly crystallised if its cations' strongest Bragg peak is over half a perfect crystal's. Glassy ones have 0.15 to 0.4 of it, and some lie between.", "The hybrid's gaps of these glasses can miss those of real films by about 2 eV either way. Silica's is 9.9 eV against a measured 8.9 (Afanas'ev and Stesmans, 2000), and MgO's barriers on GaN are 2.3 eV for holes and 0.1 for electrons, against a measured 1.2 and 2.8 (Supardan and colleagues, 2019)."], "quench_ps": 13.8, "partly_crystallised": false, "density_g_cm3": 6.219, "optical_permittivity_zz": 4.044, "gap_ev": {"r2scan": 3.992, "hse06": 5.041, "dielectric_dependent_pbe0": 5.783, "dielectric_dependent_pbe0_with_vibrations": 5.753}, "cations": {"Ta": {"anions_around": 5.688, "median_bond_angstrom": 1.96}, "Zr": {"anions_around": 6.312, "median_bond_angstrom": 2.133}}, "largest_force_left_ev_angstrom": 0.055, "structure_from_learned_potential": {"lattice_angstrom": [[11.497, 0.0, 0.0], [0.0, 11.497, 0.0], [0.0, 0.0, 11.497]], "sites_fractional": [["Ta", 0.7879, 0.8279, 0.0257], ["O", 0.6045, 0.0755, 0.6752], ["O", 0.7157, 0.583, 0.7105], ["Ta", 0.5409, 0.0952, 0.8346], ["O", 0.5408, 0.0033, 0.4242], ["O", 0.6305, 0.5713, 0.9405], ["O", 0.8356, 0.773, 0.8597], ["O", 0.2183, 0.2871, 0.2861], ["O", 0.9256, 0.9241, 0.9931], ["O", 0.2536, 0.0481, 0.038], ["O", 0.1035, 0.5363, 0.6529], ["O", 0.6037, 0.5198, 0.4463], ["O", 0.0744, 0.344, 0.8439], ["O", 0.807, 0.6153, 0.3767], ["Zr", 0.6772, 0.9887, 0.2788], ["Ta", 0.4092, 0.1021, 0.4159], ["O", 0.9568, 0.8986, 0.2319], ["O", 0.659, 0.3137, 0.3345], ["Ta", 0.177, 0.7155, 0.9332], ["Zr", 0.0593, 0.7699, 0.26], ["O", 0.3592, 0.4612, 0.4191], ["Ta", 0.3807, 0.7598, 0.6893], ["Zr", 0.1856, 0.467, 0.7811], ["O", 0.4554, 0.6209, 0.1125], ["O", 0.0771, 0.4651, 0.4104], ["O", 0.9047, 0.4558, 0.9936], ["O", 0.2095, 0.5242, 0.2012], ["Zr", 0.4421, 0.6071, 0.9417], ["O", 0.2565, 0.7209, 0.5928], ["O", 0.8607, 0.2241, 0.0902], ["O", 0.8077, 0.9653, 0.6403], ["O", 0.6993, 0.0495, 0.8709], ["Zr", 0.0804, 0.7039, 0.6098], ["Ta", 0.3831, 0.7437, 0.1934], ["O", 0.4662, 0.697, 0.3294], ["O", 0.4561, 0.003, 0.9478], ["O", 0.9806, 0.0723, 0.4726], ["O", 0.997, 0.601, 0.2525], ["Zr", 0.4252, 0.0508, 0.124], ["Ta", 0.6754, 0.7085, 0.8166], ["O", 0.8252, 0.6844, 0.0877], ["Ta", 0.8021, 0.1052, 0.7474], ["Zr", 0.9492, 0.2354, 0.5118], ["Zr", 0.1736, 0.196, 0.1306], ["O", 0.3205, 0.7463, 0.011], ["O", 0.8513, 0.4421, 0.2081], ["Ta", 0.6327, 0.6723, 0.3375], ["O", 0.9046, 0.31, 0.3527], ["O", 0.5034, 0.6798, 0.7812], ["Zr", 0.9314, 0.0529, 0.1292], ["Zr", 0.7416, 0.521, 0.07], ["Ta", 0.9162, 0.4881, 0.3583], ["Zr", 0.0494, 0.521, 0.093], ["O", 0.2338, 0.7809, 0.2496], ["O", 0.6398, 0.7977, 0.9618], ["O", 0.0842, 0.349, 0.091], ["O", 0.3072, 0.0964, 0.5384], ["O", 0.753, 0.9613, 0.1194], ["O", 0.804, 0.1184, 0.2706], ["O", 0.0733, 0.7189, 0.7954], ["O", 0.669, 0.7299, 0.503], ["O", 0.0973, 0.2568, 0.5895], ["O", 0.4706, 0.4044, 0.219], ["O", 0.294, 0.6284, 0.8176], ["O", 0.0683, 0.1035, 0.2208], ["O", 0.6718, 0.3538, 0.1005], ["O", 0.0405, 0.1505, 0.0028], ["Zr", 0.2357, 0.1947, 0.6714], ["O", 0.3787, 0.105, 0.7736], ["O", 0.9446, 0.0484, 0.7899], ["O", 0.8195, 0.2091, 0.6183], ["O", 0.6563, 0.8293, 0.7195], ["O", 0.8581, 0.4593, 0.5175], ["O", 0.1435, 0.8883, 0.9104], ["O", 0.1672, 0.0915, 0.7974], ["O", 0.8948, 0.6903, 0.5931], ["O", 0.4717, 0.8466, 0.5936], ["O", 0.4627, 0.2526, 0.4328], ["O", 0.6544, 0.5712, 0.2122], ["O", 0.3308, 0.0698, 0.2796], ["O", 0.3681, 0.2239, 0.092], ["O", 0.5476, 0.2354, 0.9076], ["Ta", 0.2745, 0.0058, 0.8796], ["Zr", 0.9837, 0.8817, 0.8218], ["O", 0.4068, 0.4425, 0.9504], ["O", 0.0384, 0.7813, 0.4377], ["O", 0.2923, 0.3472, 0.7183], ["O", 0.1459, 0.5446, 0.9477], ["Ta", 0.7792, 0.2807, 0.2275], ["O", 0.5663, 0.1071, 0.2017], ["Ta", 0.5167, 0.4004, 0.3709], ["Ta", 0.961, 0.2918, 0.9505], ["Zr", 0.492, 0.335, 0.0524], ["Ta", 0.7698, 0.6006, 0.5558], ["O", 0.6682, 0.8105, 0.2652], ["O", 0.845, 0.242, 0.8493], ["O", 0.0825, 0.7105, 0.0699], ["O", 0.7589, 0.9402, 0.4332], ["Ta", 0.2222, 0.4372, 0.334], ["O", 0.0269, 0.8769, 0.6468], ["O", 0.4576, 0.8833, 0.1701], ["Zr", 0.9253, 0.9189, 0.5025], ["Zr", 0.6393, 0.9254, 0.571], ["O", 0.3269, 0.8705, 0.7903]]}, "structure_after_r2scan": {"lattice_angstrom": [[11.349, 0.226, -0.321], [0.226, 11.608, -0.204], [-0.321, -0.204, 11.178]], "sites_fractional": [["Ta", 0.8, 0.8283, 0.0639], ["O", 0.6434, 0.0799, 0.661], ["O", 0.6947, 0.6327, 0.7106], ["Ta", 0.5563, 0.0594, 0.832], ["O", 0.5468, 0.9992, 0.4178], ["O", 0.6202, 0.594, 0.9332], ["O", 0.8101, 0.7751, 0.8739], ["O", 0.2134, 0.2954, 0.3146], ["O", 0.9159, 0.9216, 0.9943], ["O", 0.2504, 0.0393, 0.0511], ["O", 0.0939, 0.5183, 0.6757], ["O", 0.6101, 0.5461, 0.4473], ["O", 0.0864, 0.3246, 0.8556], ["O", 0.8079, 0.6236, 0.3762], ["Zr", 0.6838, 0.0028, 0.2856], ["Ta", 0.4327, 0.122, 0.3896], ["O", 0.9285, 0.8722, 0.2096], ["O", 0.6729, 0.3374, 0.3381], ["Ta", 0.159, 0.7052, 0.9371], ["Zr", 0.0577, 0.7633, 0.264], ["O", 0.3707, 0.4796, 0.4347], ["Ta", 0.3765, 0.7674, 0.6598], ["Zr", 0.1917, 0.4465, 0.7969], ["O", 0.4194, 0.6296, 0.1062], ["O", 0.0832, 0.4911, 0.4394], ["O", 0.899, 0.4435, 0.986], ["O", 0.2029, 0.5187, 0.2179], ["Zr", 0.4323, 0.6024, 0.935], ["O", 0.2557, 0.6891, 0.5776], ["O", 0.8524, 0.2239, 0.0835], ["O", 0.8136, 0.9212, 0.6672], ["O", 0.72, 0.079, 0.8689], ["Zr", 0.0814, 0.6782, 0.6172], ["Ta", 0.3752, 0.7746, 0.1811], ["O", 0.4787, 0.7291, 0.3147], ["O", 0.4321, 0.9809, 0.9245], ["O", 0.01, 0.9928, 0.4397], ["O", 0.9962, 0.599, 0.2597], ["Zr", 0.4299, 0.0701, 0.0971], ["Ta", 0.6472, 0.7443, 0.8398], ["O", 0.8349, 0.6668, 0.0829], ["Ta", 0.8166, 0.1121, 0.7291], ["Zr", 0.9869, 0.1616, 0.4487], ["Zr", 0.1756, 0.19, 0.1555], ["O", 0.3043, 0.784, 0.9973], ["O", 0.8513, 0.4488, 0.2089], ["Ta", 0.6435, 0.6912, 0.3207], ["O", 0.9214, 0.3183, 0.3548], ["O", 0.4787, 0.6961, 0.782], ["Zr", 0.9222, 0.0601, 0.1257], ["Zr", 0.7404, 0.5207, 0.0586], ["Ta", 0.9208, 0.4915, 0.3734], ["Zr", 0.04, 0.5147, 0.1005], ["O", 0.2315, 0.7993, 0.2524], ["O", 0.6372, 0.8099, 0.9984], ["O", 0.078, 0.3413, 0.1031], ["O", 0.3429, 0.0984, 0.5162], ["O", 0.7459, 0.988, 0.1171], ["O", 0.8122, 0.1319, 0.2842], ["O", 0.0423, 0.7029, 0.8086], ["O", 0.6774, 0.7545, 0.495], ["O", 0.12, 0.2007, 0.554], ["O", 0.4679, 0.4105, 0.2214], ["O", 0.2745, 0.6183, 0.8292], ["O", 0.0494, 0.1176, 0.2483], ["O", 0.6672, 0.3609, 0.0958], ["O", 0.0397, 0.14, 0.014], ["Zr", 0.2689, 0.1771, 0.6618], ["O", 0.4421, 0.1383, 0.7441], ["O", 0.955, 0.044, 0.7938], ["O", 0.8656, 0.1542, 0.5759], ["O", 0.595, 0.8894, 0.7675], ["O", 0.8494, 0.4737, 0.5249], ["O", 0.12, 0.8783, 0.9047], ["O", 0.2108, 0.0918, 0.8037], ["O", 0.893, 0.6956, 0.6], ["O", 0.4688, 0.8427, 0.5642], ["O", 0.4837, 0.2712, 0.4377], ["O", 0.6458, 0.5826, 0.1967], ["O", 0.3243, 0.0962, 0.261], ["O", 0.3445, 0.2395, 0.0915], ["O", 0.5342, 0.1648, 0.9824], ["Ta", 0.2556, 0.9685, 0.8935], ["Zr", 0.9469, 0.8722, 0.8076], ["O", 0.4178, 0.434, 0.9342], ["O", 0.0344, 0.7504, 0.4413], ["O", 0.2906, 0.3387, 0.7028], ["O", 0.1435, 0.5343, 0.9628], ["Ta", 0.7855, 0.293, 0.2287], ["O", 0.551, 0.1233, 0.2352], ["Ta", 0.5233, 0.4165, 0.3773], ["Ta", 0.9659, 0.2832, 0.9488], ["Zr", 0.4856, 0.3266, 0.0553], ["Ta", 0.7578, 0.6128, 0.5597], ["O", 0.6968, 0.818, 0.2415], ["O", 0.8525, 0.2531, 0.8209], ["O", 0.0779, 0.704, 0.0809], ["O", 0.7625, 0.953, 0.4429], ["Ta", 0.2237, 0.4469, 0.3585], ["O", 0.0439, 0.8559, 0.6551], ["O", 0.4571, 0.9066, 0.1624], ["Zr", 0.9224, 0.8808, 0.5142], ["Zr", 0.6345, 0.9263, 0.571], ["O", 0.299, 0.8784, 0.7458]]}, "run_times": ["r²SCAN and HSE06 on the channel's crystal in our DFT code (8 atoms): 8 s on 16 vCPUs (Intel Xeon).", "melt, quench and vibrations of the glass with PET-MAD, 6 runs (104 atoms): 978 to 2,252 s each on 4 vCPUs (AMD EPYC, Intel Xeon).", "r²SCAN relaxation of the glass in our DFT code, 6 runs (104 atoms): 138 to 628 s each on 16 vCPUs (AMD EPYC, Intel Xeon).", "levels of the glass in our DFT code, once with HSE06 and twice with dielectric-dependent PBE0, 6 runs (104 atoms): 210 to 450 s each on 16 vCPUs (AMD EPYC).", "melt and quench of the insulator on the channel with PET-MAD, 10 runs (271 atoms): 586 to 1,545 s each on 16 vCPUs (AMD EPYC, Intel Xeon).", "r²SCAN relaxation of the stack in our DFT code, 10 runs (367 atoms): 159 to 639 s each on 16 vCPUs (AMD EPYC, Intel Xeon)."]}